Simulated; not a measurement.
{"formula": "Ca5Si2O8(CO3)", "space_group": "P2_1/c", "property": "point defect", "of": {"defect": "interstitial H"}, "method": {"name": "HSE06 supercell at one k-point, with the atoms held where r²SCAN left them after a search in PBEsol, and corrected for its size", "program": "VASP 6.6.1, with our DFT code for the band gap and the permittivities, and pydefect 0.10.1 for the correction", "known_error": "Hydrogen's levels were 0.09 eV from measured ones on average in eight semiconductors, though in wide gaps it came out deep where a shallow state is also seen."}, "notes": ["Charges from +1 to −1 were calculated, in a supercell of 152 atoms whose images lie 12.4 Å apart. There, at one mean-value k-point, away from Γ, VASP relaxed eleven defect structures with PBEsol, and then, with r²SCAN, the best at each charge that the defect held. A relaxation stops, often at its first step in the second functional, once it is predicted to gain under 4 meV more in the first or 8 meV in the second, and that gain is counted. One that runs out of steps may have up to 50 meV left. The size correction (after Kumagai and Oba) uses a static permittivity of 8.6 to 11.8 by axis.", "Only its likeliest places were calculated, so a lower one may have been missed. Only the nearest neighbours are listed, so longer bonds may be left out.", "The remaining notes are on the crystal's structure and ground state.", "The gap in r²SCAN is typically 20 to 30% too narrow, by our tests."], "caution": "Some of these results are doubtful; see the notes after them.", "structure": {"cell": {"a": 14.145, "b": 6.687, "c": 10.456, "beta": 101.35}, "sites": [["Ca", "4e", 0.0445, 0.0608, 0.2602], ["Ca", "4e", 0.111, 0.7418, 0.0323], ["Ca", "4e", 0.3262, 0.0082, 0.1333], ["Ca", "4e", 0.3308, 0.0086, 0.5458], ["Ca", "4e", 0.4264, 0.6599, 0.3595], ["Si", "4e", 0.1044, 0.2497, 0.0266], ["Si", "4e", 0.4434, 0.223, 0.3666], ["C", "4e", 0.2196, 0.6994, 0.3114], ["O", "4e", 0.0305, 0.1617, 0.8991], ["O", "4e", 0.0337, 0.1523, 0.6162], ["O", "4e", 0.1288, 0.7181, 0.2924], ["O", "4e", 0.1653, 0.0686, 0.1095], ["O", "4e", 0.17, 0.0766, 0.4769], ["O", "4e", 0.2638, 0.6974, 0.2141], ["O", "4e", 0.2703, 0.688, 0.4289], ["O", "4e", 0.3887, 0.1667, 0.7349], ["O", "4e", 0.4031, 0.505, 0.8607], ["O", "4e", 0.418, 0.1641, 0.9948], ["O", "4e", 0.4406, 0.7415, 0.1265]], "relaxed_in": "r²SCAN", "starting_structure": "a measured one from the Crystallography Open Database"}, "values": {"host_band_gap_eV": 6.39, "stable_charges": [1, -1], "transition_levels": [{"charges": "+1/-1", "above_valence_band_eV": 4.16, "below_conduction_band_eV": 2.23}]}, "ground_state": {"method": "r²SCAN", "program": "our DFT code", "energy_above_hull_meV_per_atom": 0, "magnetic_order": "none"}, "notes_on_the_results": {"notes": ["VASP then ran HSE06 on four of the defect's structures and on the perfect cell, with the atoms held. Those are the states that were stable in r²SCAN or might become so, and the hybrid hasn't tested any other charge. The valence-band top is the perfect cell's highest level, moved by r²SCAN's step from its k-point to the true top, and the gap of 6.4 eV is HSE06's by our DFT code.", "As the Fermi level rises through the gap, the defect's charge goes from +1 to −1. (+1/−1) lies 4.16 eV above the valence-band top and 2.23 eV below the conduction-band bottom. It takes more than one electron at once (negative U), and there the charge 0 lies 1.04 eV higher.", "Counting from the valence-band top, the study from r²SCAN's energies, in the same gap, has (+1/−1) at 4.06 eV.", "At a charge of +1, it has 1 O at 0.99 Å. At a charge of −1, it has 3 Ca at 2.24 to 2.46 Å, 3 O at 2.50 to 2.58 Å and 1 C at 2.62 Å.", "HSE06 often makes so wide a gap too narrow, by a few tenths of an eV or, in the widest, by over 2 eV, so levels may lie further from one edge or both than is given, and one just inside the true gap may be missed."]}, "run_times": {"this_property": ["Our DFT code, r²SCAN single point (76 atoms, 12 k-points): 11 s on 16 vCPUs (AMD EPYC).", "Our DFT code, HSE06 single point with band energies (76 atoms, 9 k-points, bands at 1 k-point): 6.3 min on 32 vCPUs (AMD EPYC).", "Our DFT code, r²SCAN single point with band energies (76 atoms, 30 k-points, bands at 4 k-points): 28 s on 16 vCPUs (AMD EPYC).", "Our DFT code, r²SCAN DFPT Γ-point phonons, permittivity and Born charges with their ground state (76 atoms, 12 k-points, further k-points of its own for the field's response): 6.1 min on 16 vCPUs (AMD EPYC).", "pydefect, finite-size charge corrections, 21 runs: 2 to 5 s each on 4 vCPUs, summing to 60 s.", "Its runs, timed or not, include those on the perfect crystal, and the semilocal search for the defect's structures."]}}